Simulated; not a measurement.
{"formula": "Sr5Ti2N6", "space_group": "C2/c", "property": "point defect", "of": {"defect": "interstitial Sr"}, "method": {"name": "HSE06 supercell at one k-point, with the atoms held where r²SCAN left them after a search in PBEsol, and corrected for its size", "program": "VASP 6.6.1, with our DFT code for the band gap and the permittivities, and pydefect 0.10.1 for the correction"}, "notes": ["Charges from +2 to 0 were calculated, in a supercell of 78 atoms whose images lie 10.6 Å apart. There, at one mean-value k-point, away from Γ, VASP relaxed nine defect structures with PBEsol, and then, with r²SCAN, the best at each charge that the defect held. A relaxation stops, often at its first step in the second functional, once it is predicted to gain under 4 meV more in the first or 8 meV in the second, and that gain is counted. One that runs out of steps may have up to 50 meV left. The size correction (after Kumagai and Oba) uses a static permittivity of 15.0 to 19.2 by axis.", "Only its likeliest places were calculated, so a lower one may have been missed. Only the nearest neighbours are listed, so longer bonds may be left out.", "The remaining notes are on the crystal's structure and ground state.", "The gap in r²SCAN is typically 20 to 30% too narrow, by our tests."], "caution": "Some of these results are doubtful; see the notes after them.", "values": {"host_band_gap_eV": 2.59, "stable_charges": [2, 1, 0], "further_charges_may_be_stable": true, "transition_levels": [{"charges": "+2/+1", "above_valence_band_eV": 2.21, "below_conduction_band_eV": 0.38}, {"charges": "+1/0", "above_valence_band_eV": null, "below_conduction_band_eV": null}]}, "structure": {"cell": {"a": 10.581, "b": 6.826, "c": 13.593, "beta": 101.83}, "sites": [["Sr", "4e", 0, 0.1426, 0.25], ["Sr", "8f", 0.0402, 0.2371, 0.0012], ["Sr", "8f", 0.1559, 0.3812, 0.7213], ["Ti", "8f", 0.224, 0.3905, 0.4285], ["N", "8f", 0.0555, 0.4847, 0.3761], ["N", "8f", 0.1479, 0.0261, 0.6444], ["N", "8f", 0.2121, 0.1044, 0.4266]], "relaxed_in": "r²SCAN", "starting_structure": "a calculated one from the Materials Project"}, "ground_state": {"method": "r²SCAN", "program": "our DFT code", "energy_above_hull_meV_per_atom": 35, "magnetic_order": "none"}, "notes_on_the_results": {"notes": ["VASP then ran HSE06 on three of the defect's structures and on the perfect cell, with the atoms held. Those are the states that were stable in r²SCAN or might become so, and the hybrid hasn't tested any other charge. The valence-band top is the perfect cell's highest level, moved by r²SCAN's step from its k-point to the true top, and the gap of 2.6 eV is HSE06's by our DFT code.", "As the Fermi level rises through the gap, the defect's charge goes from +2 to +1, then 0. (+2/+1) lies 2.21 eV above the valence-band top and 0.38 eV below the conduction-band bottom. (+1/0) isn't settled: at a charge of 0, a further electron may well be held like the one before it, but this method can't show by how much. It isn't known whether the defect can turn negative.", "Counting from the valence-band top, the study from r²SCAN's energies, in the same gap, has (+2/+1) at 1.97 eV; (+1/0) not settled. That study's energy at a charge of +1 isn't plain r²SCAN's, whose self-interaction tends to spread a carrier. The trapped electron's energy is taken from its orbital, as calculated in the same structure without that carrier. Not all of that study's levels are settled.", "At a charge of +2, it has 4 N at 2.52 to 2.70 Å, and one Sr atom has moved 1.5 Å away from it. At a charge of +1, with one unpaired electron and 50% of the atoms' spin on three Ti, it has 4 N at 2.48 to 2.75 Å, and one Sr atom has moved 1.5 Å away from it.", "With self-interaction taken out, the study in r²SCAN traps an electron 0.62 eV from the conduction-band bottom, at a charge of +1. Methods can differ by half an eV or more on such a carrier, even on one structure.", "HSE06 often makes so wide a gap too narrow, by a few tenths of an eV or, in the widest, by over 2 eV, so levels may lie further from one edge or both than is given, and one just inside the true gap may be missed.", "The remaining notes are on the crystal's structure and ground state.", "The crystal lies 35 meV per atom above another structure of this formula, one built by analogy with a form of Ba₅Ti₂N₆, in space group P-1."], "on_the_method": {"known_error": "This sort of defect wasn't checked systematically, but donors' levels deeper than 0.1 eV were 0.3 eV from measured ones on average, and anion vacancies' 0.5 eV."}}, "run_times": {"this_property": ["Our DFT code, r²SCAN single point (26 atoms, 24 k-points): 22 s on 4 vCPUs (Intel Xeon).", "Our DFT code, HSE06 single point with band energies (26 atoms, 30 k-points, bands at 1 k-point): 3.3 min on 32 vCPUs (Intel Xeon).", "Our DFT code, r²SCAN single point with band energies (26 atoms, 42 k-points, bands at 4 k-points): 16 s on 16 vCPUs (Intel Xeon).", "Our DFT code, r²SCAN DFPT Γ-point phonons, permittivity and Born charges with their ground state (26 atoms, 32 k-points, further k-points of its own for the field's response): 3.8 min on 16 vCPUs (Intel Xeon).", "pydefect, finite-size charge corrections, 18 runs: 1 to 5 s each on 4 vCPUs, summing to 44 s.", "Its runs, timed or not, include those on the perfect crystal, and the semilocal search for the defect's structures."]}}